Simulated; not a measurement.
{"formula": "PbHgTc2O8", "space_group": "R-3m", "property": "refractive index and optical absorption", "method": {"name": "r²SCAN by independent particles, moved to HSE06's gap, without excitons, local fields, phonons or spin–orbit coupling", "program": "dft", "known_error": "In our tests on 54 crystals with direct gaps over 1.2 eV, it missed the refractive index measured below the gap by 3% on average, while Abbe numbers were about a quarter too high, and absorption near the edge was often only half the measured."}, "notes": ["If p, d or f levels of Pb and Hg form a band edge, spin–orbit coupling mixes them, which can brighten a weak or forbidden transition, though not one that parity forbids, and can shrink the spread between polarisations.", "The onsets share the error of HSE06's gap. In our tests on 56 compounds of Tl, Pb or Bi, HSE06 without spin–orbit coupling missed the measured gap by 0.5 eV on average, and was usually too wide.", "The remaining notes are on the crystal's structure and ground state.", "With spin–orbit coupling a gap in r²SCAN is usually too narrow, so it needn't be nearer the real one than the gap without."], "caution": "Some of these results are doubtful; see the notes after them.", "values": {"refractive_index_at_long_wavelengths": 2.25, "electronic_permittivity": 5.05, "refractive_index_at_589_nm": 2.44, "refractive_index_at_589_nm_by_polarisation": {"across c": 2.23, "along c": 2.82}, "birefringence_at_long_wavelengths": 0.11, "birefringence_at_589_nm": 0.587, "abbe_number": null, "onset_of_direct_absorption_at_1_per_μm_eV": 1.36, "onset_above_band_gap_eV": 0.01, "onset_of_direct_absorption_at_10_per_μm_eV": 2.08, "direct_absorption_at_589_nm_per_μm": 13, "efficiency_of_an_ideal_solar_cell_0.5_μm_thick_by_direct_absorption_percent": 28.7}, "structure": {"cell": {"a": 6.134, "c": 21.549}, "sites": [["Pb", "3a", 0, 0, 0], ["Hg", "3b", 0, 0, 0.5], ["Tc", "6c", 0, 0, 0.2781], ["O", "6c", 0, 0, 0.357], ["O", "18h", 0.1549, 0.8451, 0.7458]], "relaxed_in": "r²SCAN", "starting_structure": "a calculated one from the Alexandria database"}, "ground_state": {"method": "r²SCAN", "program": "dft", "energy_above_hull_meV_per_atom": 83, "magnetic_order": "none"}, "notes_on_the_results": {"notes": ["Every transition is moved up by 0.35 eV, which makes the least direct gap 1.35 eV, as in HSE06. That is also its band gap.", "The transition across r²SCAN's least direct gap, at Γ, is weak: its Kane energy 2|p|²/m is 0.60 eV, as a mean over polarisations (0.91 across c and 0.00 along c). That is summed over the 2 transitions within about 0.03 eV of the lowest. The first transition at that point whose mean Kane energy is 1 eV or more lies 1.98 eV higher.", "Some polarisation reaches 1 per μm at 1.35 eV, and at 1.69 eV all of them do, a spread of 0.34 eV. By axis, it is first reached at 1.35 eV across c and 1.69 eV along c.", "Up to 8 eV, the mean ε₂, smoothed by 0.1 eV, has 5 peaks, of which the lowest in energy and the most prominent are 2.1 at 2.1 eV, 5.1 at 4.0 eV, 5.2 at 5.1 eV and 6.0 at 7.1 eV.", "Light of 589 nm lies above the direct gap, so the index there is the real part of a complex one, which we haven't tested and which can change fast with the wavelength. The mean index doesn't rise from 656 nm to 486, where it is 2.38 and 1.91, so it has no Abbe number.", "Sunlight (AM1.5G) offers 34.7 mA/cm² above the band gap of 1.35 eV, of which a film 500 nm thick on a mirror, with no reflection at its front, absorbs 29.7. With only the radiative loss of a perfect absorber with that gap, a film's efficiency would be 28.7%.", "Spin–orbit coupling, which is left out, narrows the least direct gap by 0.23 eV, and may move the onsets by as much.", "The remaining notes are on the crystal's structure and ground state.", "The crystal's relaxation began in space group C2/m with 12 atoms in the primitive cell, and ended within 0.03 Å of the higher symmetry of space group R-3m.", "Started from a learned potential's guess instead, DFT relaxes the crystal into another form, with space group C2/m and 22.47 Å³ per atom, which is 28 meV per atom lower, and which the energy above the hull doesn't count.", "At its size, the gap in r²SCAN is typically 20 to 40% too narrow, by our tests, and can be under half the real one."]}, "run_times": {"this_property": ["HSE06 single point with band energies (12 atoms, 75 k-points, bands at 5 k-points): 43 s on 16 vCPUs (Intel Xeon).", "HSE06 single point (12 atoms, 75 k-points): 31 s on 16 vCPUs (Intel Xeon).", "r²SCAN single point with independent-particle optics (12 atoms, 144 k-points, 72-point k-mesh for the optics, 112 bands, k·p interpolation between the k-points): 64 s on 4 vCPUs (Intel Xeon).", "r²SCAN single point with independent-particle optics (12 atoms, 144 k-points, 1 k-point for the optics, 28 empty bands): 37 s on 4 vCPUs (Intel Xeon).", "Together these used 26 vCPU-minutes."]}}